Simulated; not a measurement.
{"material": "rock-salt CaO with 8 Sr for Ca in 16 formula units, with its cations in a quasi-random order, stress-free", "wanted": "its permittivity, soft modes and gap, as a capacitor's dielectric", "series": ["rock-salt MO with 8 Sr for M in 16 formula units, with its cations in a quasi-random order, stress-free: M changes", "rock-salt CaO with 8 M for Ca in 16 formula units, with its cations in a quasi-random order, stress-free: M changes", "rock-salt CaO with n times 1 Sr for Ca, with its cations in a quasi-random order, stress-free: the share changes"], "method": "Plane-wave PAW DFT in VASP 6.6.1 (a patched build, r10), at 0 K and without spin, in a neutral periodic cell, Ca₈Sr₈O₁₆. It has a cutoff of 600 eV, mostly the GW potentials, a correction for Pulay stress, and 16 k-points, moved a quarter of a step off Γ. Its cations' order is the one in that cell whose pair correlations are nearest to a random alloy's. The learned potential PET-MAD searched for distortions from 34 shaken starts, and PBEsol relaxed its lowest minimum. As the cell repeats, its added Sr atoms form an endless network of sites under 4 Å apart. Each functional relaxed the atoms and the lattice itself, and went on downhill wherever a vibration at Γ was unstable, alone or with a strain, whose stiffness was taken from the learned potential. So only distortions with this cell's period were tried. Force constants are by central differences: along all 93 directions in PBEsol, and along the soft and polar ones (18 in r²SCAN+rVV10 and 19 in the LDA) in the others, with PBEsol's between the rest. Optical permittivities and Born charges are by perturbation theory, which VASP doesn't have for meta-GGAs. So each permittivity that is labelled r²SCAN+rVV10 has that functional's structure and forces, but PBEsol's optical part and Born charges on that structure. For fields of 1 MV/cm, the atoms are relaxed at fixed strain under the field's forces on their zero-field Born charges, with the symmetry that the field leaves. Gaps are on a finer mesh through Γ. A hybrid's is for the r²SCAN+rVV10 structure, as PBEsol's gap there plus the hybrid's change from it on a coarse mesh. The dielectric-dependent hybrid is PBE0 with its share of exact exchange set to 1 over PBEsol's mean optical permittivity there.", "definitions": "Permittivities are relative and at fixed strain, for one domain with classical ions at 0 K, and have no part from moving walls, hopping defects or carriers. a, b and c are the conventional axes of the ideal rock-salt structure, as this cell deforms them. Where it shears them, values along a, b and c are along the three perpendicular directions that lie nearest to them. A mean is a third of the trace. A numerical range is for every force constant being 0.1 eV/Å² stiffer or softer, and a permittivity is given as over a value where a direction that carries a dipole is too flat to resolve. The permittivity between two fields is the change in electric displacement over the change in field, each applied to the relaxed cell. An axis's soft mode is the lowest transverse vibration that gives at least a tenth of the ions' permittivity along it, or else the one that gives most. Where several give about a tenth, a slight change in the forces can change which that is. A negative frequency is an imaginary one. A polar distortion is one that allows a polarisation which the ions on their ideal sites wouldn't, and may be only a dopant's off-centring. Shifts are from the nearest ideal sites, less the anions' mean shift. Their polarisation has no part from the electrons, and includes that of the atoms that move around a dopant or vacancy, which isn't ferroelectricity. Space groups hold within 0.012 Å, and coordinations are Hoppe's effective ones. A cell's framework is the bonds of the cations on Ca's sites, up to 1.3 times each one's mean length. The cell counts as its phase while it keeps most of the ideal framework's bonds, gains few others, and keeps roughly its shape, so it may be tilted, distorted, or rebuilt around a dopant.", "known_errors": ["Against measurements, where the first method is judged by marks that were set beforehand. In these checks alone, a cell with any polar distortion counts as having a 1/ε of 0, since none of the measured crystals is ferroelectric.", "1/ε of rock-salt oxides at room temperature, in r²SCAN+rVV10, PBEsol and the LDA: 4 values are off by a mean 20%, 32% and 29%, or with signs −18%, −32% and −27% (mark 20%). That passes.", "1/ε between undoped oxides or their axes, in r²SCAN+rVV10, PBEsol and the LDA: 20 changes are off by 23%, 24% and 26% of their mean size (mark 50%); the sign is right in 20, 20 and 20 of 20 (mark 80%). That passes. Scored again afterwards, with each polar cell's own permittivity: 20 changes are off by 24%, 26% and 26% of their mean size; the sign is right in 20, 19 and 20 of 20.", "1/ε with doping or alloying, in rutile, perovskites and MgO, where Al in rutile has only a sign, in r²SCAN+rVV10, PBEsol and the LDA: 7 changes are off by 132%, 122% and 136% of their mean size (mark 50%); the sign is right in 8, 5 and 7 of 10 (mark 80%). That misses. Scored again afterwards, with each polar cell's own permittivity: 7 changes are off by 62%, 72% and 63% of their mean size; the sign is right in 8, 6 and 7 of 10.", "The permittivity in a field has no check against measurements for such oxides.", "Undoped oxides' soft modes at room temperature, in r²SCAN+rVV10, PBEsol and the LDA: 11 values are off by a mean 17%, 27% and 15%, or with signs −14%, −27% and −9% (mark 15%). That misses.", "Undoped oxides' lattice constants at room temperature, in r²SCAN+rVV10, PBEsol and the LDA: 12 values are off by a mean 0.2%, 0.3% and 1.2%, or with signs −0.2%, −0.3% and −1.2% (mark 0.5%). That passes.", "Undoped oxides' optical permittivity, which for the first method is PBEsol's on its structure, in r²SCAN+rVV10, PBEsol and the LDA: 7 values are off by a mean 15%, 16% and 15%, or with signs 15%, 16% and 15% (mark 10%). That misses.", "Undoped oxides' gaps, mostly optical ones, in HSE06, the dielectric-dependent hybrid, r²SCAN+rVV10, PBEsol and the LDA: 18 values are off by a mean 8%, 6%, 29%, 42% and 40%, or with signs −2.6%, 3.0%, −29%, −42% and −40% (mark 10%); 11 changes are off by 38%, 20%, 38%, 48% and 43% of their mean size (mark 50%); the sign is right in 10, 11, 10, 9 and 10 of 11 (mark 80%). That passes.", "A finer k-mesh moved a soft mode's force constant by up to 0.1 eV/Å² in rutile, anatase and SrTiO₃, which is about 3% of a permittivity of 100, and 30% of one of 1,000. Equivalent axes can differ by as much. Four cases were repeated whole on finer meshes, which moved their gaps by under 1%.", "In the first 63 repeats in Quantum ESPRESSO, with other potentials, PBEsol's 1/ε differed by a median 3%. Soft crystals differed more: KTaO₃'s permittivity was about 330 here and 2,500 there, and BaO's 109 and 75.", "A doped cell is one arrangement, and not an average over them. So the arrangement, and the cell's shape, can decide the sign of a change, and of a trend with the share.", "The learned potential slightly favours polar forms. Of the first 135 cells that were searched again from another seed, two ended lower, by 1 and 4 meV per formula unit. "], "static_permittivity_along_a_b_c": {"r²SCAN+rVV10": [18.5, 19.3, 18.5], "PBEsol": [21.9, 23.0, 21.8], "LDA": [20.7, 21.8, 20.6]}, "mean_static_permittivity": {"r²SCAN+rVV10": 18.8, "PBEsol": 22.2, "LDA": 21.0}, "optical_permittivity_along_a_b_c": {"PBEsol on the r²SCAN+rVV10 structure": [3.87, 3.87, 3.87], "PBEsol": [3.88, 3.88, 3.88], "LDA": [3.89, 3.89, 3.89]}, "along b (the most polarisable axis in PBEsol)": {"static_permittivity's_numerical_range": {"r²SCAN+rVV10": [18.8, 19.7], "PBEsol": [22.3, 23.8], "LDA": [21.2, 22.4]}, "permittivity_between_fields_of_±1_MV_per_cm": {"r²SCAN+rVV10": 19.2, "PBEsol": 23.0, "LDA": 21.8}, "polarisation_gained_in_each_field_uC_per_cm2": {"r²SCAN+rVV10": [1.61, 1.62], "PBEsol": [1.94, 1.95], "LDA": [1.84, 1.84]}, "energy_stored_in_each_field_J_per_cm3": {"r²SCAN+rVV10": [0.81, 0.81], "PBEsol": [0.97, 0.97], "LDA": [0.92, 0.92]}}, "soft_mode_along_a_b_c_per_cm": {"r²SCAN+rVV10": [178, 187, 181], "PBEsol": [162, 149, 159], "LDA": [174, 155, 179]}, "its_share_of_the_ions'_permittivity": {"r²SCAN+rVV10": [0.14, 0.2, 0.11], "PBEsol": [0.15, 0.2, 0.15], "LDA": [0.21, 0.14, 0.13]}, "the_cell's_lowest_and_highest_optical_vibration_per_cm": {"PBEsol": [114, 466]}, "gap_eV": {"r²SCAN+rVV10": 3.85, "PBEsol": 3.27, "LDA": 3.16, "HSE06": 4.97, "dielectric-dependent hybrid": 5.78}, "dielectric-dependent_hybrid's_share_of_exact_exchange": 0.258, "space_group": {"r²SCAN+rVV10": "P1, barely polar", "PBEsol": "P1, barely polar", "LDA": "P1, barely polar"}, "a_b_c_A": {"r²SCAN+rVV10": [4.97, 4.969, 4.97], "PBEsol": [4.955, 4.954, 4.955], "LDA": [4.898, 4.897, 4.898]}, "angles_deg": {"r²SCAN+rVV10": [90.0, 90.1, 90.1], "PBEsol": [90.0, 90.1, 90.1], "LDA": [90.0, 90.1, 90.1]}, "volume_per_formula_unit_A3": {"r²SCAN+rVV10": 30.68, "PBEsol": 30.41, "LDA": 29.38}, "mean_polar_shift_of_Ca_along_a_b_c_A": {"r²SCAN+rVV10": [0.0, 0.001, 0.0], "PBEsol": [0.0, 0.001, 0.0], "LDA": [0.0, 0.001, 0.0]}, "polarisation_of_the_ions'_shifts_by_formal_charges_uC_per_cm2": {"r²SCAN+rVV10": 0.1, "PBEsol": 0.1, "LDA": 0.1}, "what_explains_them_in_r²SCAN+rVV10": {"by_element": {"Sr": {"mean_bond_A": 2.518, "shortest_bond_A": 2.463, "coordination": 6.0, "largest_shift_A": 0.04, "mean_PBEsol_born_charge_along_a_b_c_e": [2.48, 2.46, 2.48]}, "Ca": {"mean_bond_A": 2.447, "shortest_bond_A": 2.385, "coordination": 6.0, "largest_shift_A": 0.06, "mean_PBEsol_born_charge_along_a_b_c_e": [2.35, 2.36, 2.35]}, "O": {"largest_shift_A": 0.12, "mean_PBEsol_born_charge_along_a_b_c_e": [-2.41, -2.41, -2.41]}}, "framework's_bonds": {"ideal": 96, "lost": 0, "new": 0}, "valence_edge": {"over_the_mean_potential_at_the_oxygen_cores_eV": 121.09, "elements'_shares": {"O": 0.94, "Sr": 0.06}}, "conduction_edge": {"over_the_mean_potential_at_the_oxygen_cores_eV": 124.94, "elements'_shares": {"Sr": 0.56, "Ca": 0.42}}}, "changes": {"from": "rock-salt CaO, stress-free", "1000 over the mean static permittivity": {"r²SCAN+rVV10": -17.2, "PBEsol": -18.7, "LDA": -19.5, "methods_agree_on_the_sign": "yes"}, "the permittivity between fields of ±1 MV/cm along the most polarisable axis": {"r²SCAN+rVV10": 5.0, "PBEsol": 7.3, "LDA": 6.9, "methods_agree_on_the_sign": "yes"}, "the gap, in eV": {"r²SCAN+rVV10": -0.31, "PBEsol": -0.27, "LDA": -0.28, "HSE06": -0.37, "dielectric-dependent hybrid": -0.39, "methods_agree_on_the_sign": "yes"}}, "r²SCAN+rVV10_structure": {"cell_A": [[4.96, 4.964, 4.965], [4.97, 4.964, -4.975], [-4.97, 4.974, -4.965]], "fractional_positions": {"Sr": "0.2498 0.0025 0.7478; 0.0000 0.0024 0.0020; 0.9972 0.7527 0.7439; 0.0002 0.4996 0.5001; 0.2545 0.4955 0.2544; 0.7481 0.4996 0.7481; 0.5022 0.4954 0.0024; 0.7469 0.7528 0.0003", "Ca": "0.0037 0.2430 0.2533; 0.2571 0.2429 0.0076; 0.4997 0.2506 0.7497; 0.2504 0.7535 0.4963; 0.4971 0.0030 0.4945; 0.7471 0.0031 0.2498; 0.7462 0.2505 0.4961; 0.4994 0.7536 0.2535", "O": "0.9933 0.0068 0.4869; 0.9999 0.2497 0.7499; 0.0075 0.4850 0.0077; 0.5000 0.0067 0.0067; 0.2565 0.9998 0.2563; 0.4996 0.5007 0.4998; 0.0000 0.7573 0.2574; 0.2575 0.4927 0.7501; 0.2567 0.2430 0.4997; 0.5063 0.2371 0.2563; 0.7363 0.0137 0.7362; 0.4926 0.7574 0.7350; 0.2580 0.7502 0.0080; 0.7503 0.4926 0.2573; 0.7497 0.2430 0.0067; 0.7362 0.7637 0.4863"}}, "run_times": ["a search with the learned potential PET-MAD, 3 runs (16 to 32 atoms): 34 to 55 s each on 16 vCPUs (AMD EPYC, Intel Xeon).", "PBEsol relaxation in VASP, 2 runs (32 atoms): 577 to 690 s each on 32 vCPUs (AMD EPYC).", "PBEsol forces on displaced atoms in VASP, 14 runs (32 atoms): 1,124 to 2,127 s each on 32 vCPUs (AMD EPYC, Intel Xeon).", "r²SCAN+rVV10 relaxation in VASP, 2 runs (32 atoms): 1,010 to 1,817 s each on 32 vCPUs (AMD EPYC).", "PBEsol permittivity and Born charges by perturbation theory in VASP, 2 runs (32 atoms): 977 to 1,221 s each on 32 vCPUs (AMD EPYC).", "r²SCAN+rVV10 forces on displaced atoms in VASP, 13 runs (32 atoms): 599 to 2,978 s each on 32 vCPUs (AMD EPYC, Intel Xeon).", "r²SCAN+rVV10 relaxation under constant forces in VASP, 2 runs (32 atoms): 1,201 to 1,345 s each on 32 vCPUs (AMD EPYC).", "r²SCAN+rVV10 levels on a fine mesh in VASP (32 atoms): 450 s on 32 vCPUs (AMD EPYC).", "PBEsol relaxation under constant forces in VASP, 2 runs (32 atoms): 373 to 495 s each on 32 vCPUs (AMD EPYC).", "PBEsol levels on a fine mesh in VASP, 2 runs (32 atoms): 450 to 472 s each on 32 vCPUs (AMD EPYC).", "LDA relaxation in VASP (32 atoms): 565 s on 32 vCPUs (Intel Xeon).", "LDA forces on displaced atoms in VASP, 6 runs (32 atoms): 396 to 1,293 s each on 32 vCPUs (AMD EPYC).", "LDA permittivity and Born charges by perturbation theory in VASP (32 atoms): 936 s on 32 vCPUs (AMD EPYC).", "LDA relaxation under constant forces in VASP, 2 runs (32 atoms): 237 to 451 s each on 32 vCPUs (AMD EPYC, Intel Xeon).", "LDA levels on a fine mesh in VASP (32 atoms): 418 s on 32 vCPUs (AMD EPYC).", "HSE06 single point in VASP, 3 runs (16 to 32 atoms): 238 to 1,180 s each on 32 vCPUs (AMD EPYC, Intel Xeon).", "dielectric-dependent hybrid single point in VASP (32 atoms): 1,456 s on 32 vCPUs (AMD EPYC).", "PBEsol relaxation in VASP, 4 runs (16 atoms): 96 to 211 s each on 16 vCPUs (AMD EPYC).", "PBEsol forces on displaced atoms in VASP, 2 runs (16 atoms): 248 to 356 s each on 16 vCPUs (AMD EPYC).", "r²SCAN+rVV10 relaxation in VASP, 2 runs (16 atoms): 925 to 951 s each on 16 vCPUs (AMD EPYC).", "PBEsol permittivity and Born charges by perturbation theory in VASP, 2 runs (16 atoms): 528 to 752 s each on 16 vCPUs (AMD EPYC).", "r²SCAN+rVV10 forces on displaced atoms in VASP, 2 runs (16 atoms): 694 to 888 s each on 16 vCPUs (AMD EPYC).", "LDA relaxation in VASP, 2 runs (16 atoms): 184 to 299 s each on 16 vCPUs (AMD EPYC).", "LDA forces on displaced atoms in VASP, 2 runs (16 atoms): 131 to 158 s each on 16 vCPUs (AMD EPYC, Intel Xeon).", "PBEsol levels on a fine mesh in VASP, 2 runs (16 atoms): 141 to 185 s each on 16 vCPUs (AMD EPYC, Intel Xeon)."]}